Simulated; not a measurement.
{"formula": "AlPS4", "space_group": "C2/m", "property": "Bader charges", "method": {"name": "r²SCAN+rVV10, with Bader's analysis of the density", "program": "our DFT code", "known_error": "In our tests on over 100 crystals, our DFT code's and VASP's mean charges of an element differed by 0.01 e in the median, and by about 0.3 e at most, in perchlorates, where our DFT code's match a calculation with all the electrons."}, "notes": ["Sites are numbered by element in the order of the structure's list, and are given only where an element's atoms differ by 0.05 e or more.", "A Bader charge is not an oxidation state: in a salt it's usually smaller, and in an alloy it also counts how the atoms share the space.", "Our own script averages the atoms' charges, and gives any maximum of the density on a bond between two like atoms of a non-metal or metalloid to those atoms.", "The remaining notes are on the crystal's structure and ground state.", "The gap in r²SCAN+rVV10 is typically 20 to 30% too narrow, by our tests."], "structure": {"cell": {"a": 10.894, "b": 7.305, "c": 6.149, "beta": 91.36}, "sites": [["Al", "4g", 0, 0.2431, 0], ["P", "4i", 0.2015, 0, 0.8404], ["S", "4i", 0.1316, 0, 0.1516], ["S", "4i", 0.393, 0, 0.8084], ["S", "8j", 0.1329, 0.2317, 0.7036]], "relaxed_in": "r²SCAN+rVV10", "starting_structure": "a calculated one from the Open Quantum Materials Database"}, "values": {"mean_charges_e": {"Al": 2.36, "P": 1.51, "S": -0.97}, "charges_of_unlike_sites_e": {"S1": -1.0, "S2": -1.02, "S3": -0.92}, "mean_basin_volumes_Å3": {"Al": 4.7, "P": 10.2, "S": 26.8}}, "ground_state": {"method": "r²SCAN+rVV10", "program": "our DFT code", "energy_above_hull_meV_per_atom": 7, "magnetic_order": "none"}, "notes_on_the_results": {"notes": ["The remaining notes are on the crystal's structure and ground state.", "The crystal lies 7 meV per atom above another structure of this formula, one built by analogy with a form of GaPS₄, in space group P2_1/c."]}, "run_times": {"this_property": ["Our DFT code, r²SCAN+rVV10 single point with Bader charges (12 atoms, 150 k-points): 13 s on 16 vCPUs (Intel Xeon)."]}}